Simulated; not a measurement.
{"formula": "MoO2", "space_group": "P2_1/c", "property": "relaxed structure and ground state", "method": {"name": "r²SCAN+rVV10", "program": "dft", "in_general": "The crystal is relaxed with density functional theory in a plane-wave PAW code, using r²SCAN+rVV10, with spin. That is r²SCAN, a meta-GGA functional, with the nonlocal rVV10 term for dispersion forces. DFT starts from a learned potential's guess (PET-MAD or PET-OMat) where that lies near the starting structure, and from the starting structure too where the guess goes far. A few collinear magnetic orders are tried wherever a moment survives, and the relaxation keeps the starting symmetry unless such an order lowers it. All this is at 0 K, for perfectly ordered crystals, without zero-point energy, spin–orbit coupling or a Hubbard U."}, "values": {"volume_Å3_per_atom": 10.88, "density_g_per_cm3": 6.51, "formation_energy_eV_per_atom": -2.156, "cohesive_energy_eV_per_atom": 6.06, "band_gap_eV": 0.0, "magnetic_order": "none"}, "structure": {"cell": {"a": 5.52, "b": 4.867, "c": 5.622, "beta": 120.15}, "sites": [["Mo", "4e", 0.2299, 0.0079, 0.2131], ["O", "4e", 0.1133, 0.7165, 0.3764], ["O", "4e", 0.3895, 0.1957, 0.5929]], "relaxed_in": "r²SCAN+rVV10", "starting_structure": "a calculated one from the Materials Project", "before_relaxation": {"space_group": "P2_1/c", "cell": {"a": 5.541, "b": 4.869, "c": 5.641, "beta": 120.18}, "sites": [["Mo", "4e", 0.2299, 0.0078, 0.2132], ["O", "4e", 0.1118, 0.719, 0.3777], ["O", "4e", 0.3906, 0.1979, 0.5917]]}}, "notes_on_the_results": {"notes": ["Relaxed MoO₂: space group P2_1/c, 12 atoms in the primitive cell, 10.88 Å³ per atom, 6.51 g/cm³", "Neighbours: Mo has 6 O at 1.97 to 2.07 Å and 1 Mo at 2.47 Å [MoO₆ octahedron, angles 83 to 103°]. O1 has 3 Mo (1 at 1.97, 1 at 1.98 and 1 at 1.99 Å). O2 has 3 Mo (1 at 1.98 and 2 at 2.07 Å).", "Formation energy: −2.156 eV per atom, from bcc Mo (space group Im-3m) and O₂ molecules.", "Magnetism: no moments. No lower state came from starting with parallel or opposed spins.", "Band gap (r²SCAN+rVV10): none, so it is a metal. Its electrons could fill whole bands, but these overlap the next by at least 0.93 eV. The density of states at the Fermi level, averaged over about 0.1 eV, is 0.16 per eV per atom."]}, "run_times": {"this_calculation": ["r²SCAN+rVV10 single point, 3 runs (12 atoms): from 7 s (126 k-points, light settings) to 28 s (64 k-points, spin-polarised) on 4 vCPUs, summing to 43 s.", "r²SCAN+rVV10 single point, 8 runs: from 4 s to 15 s (both of those: 12 atoms, 126 k-points, spin-polarised, light settings) on 16 vCPUs, summing to 62 s.", "r²SCAN+rVV10 relaxation (12 atoms, 288 k-points, 8 steps): 9 s on 16 vCPUs (AMD EPYC).", "r²SCAN+rVV10 single point with band energies (12 atoms, 320 k-points, bands at 510 k-points): 10 s on 16 vCPUs (AMD EPYC).", "Together these used 24 vCPU-minutes."]}}